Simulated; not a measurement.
{"formula": "Mo2N", "space_group": "P6_3/mmc", "property": "Raman spectrum", "method": {"name": "harmonic modes at Γ, from force constants by perturbation theory in r²SCAN", "program": "The DFT code, with our own scripts for the modes and their symmetries", "known_error": "In our tests on 8 metals, half of 23 measured Raman lines were met within 2.1%, but three were 13 to 15% off."}, "notes": ["Only a few kinds of bond are examined in naming a mode's motion, so it may also stretch others.", "The lines' areas aren't calculated.", "A negative frequency is an imaginary one.", "The k-points can move a metal's low modes far: in our tests a denser mesh raised one by half in one metal, and made a large imaginary one real in another."], "caution": "Some of these results are doubtful; see the notes after them.", "structure": {"cell": {"a": 2.856, "c": 10.208}, "sites": [["Mo", "4f", "1/3", "2/3", 0.6128], ["N", "2c", "1/3", "2/3", 0.25]], "relaxed_in": "r²SCAN", "starting_structure": "a guess, made by putting other elements into another crystal's structure, and relaxing or resizing it with learned potentials"}, "values": {"lines_allowed_by_symmetry": 4, "strongest_line_cm-1": null, "strongest_line_percent_of_area": null, "strongest_line_efficiency_1e-9_per_cm_per_sr": null, "total_efficiency_1e-9_per_cm_per_sr": null, "lines": [{"frequency_cm-1": -31, "symmetry": "E2g", "kinetic_energy_and_motion": "Mo 93%"}, {"frequency_cm-1": 135, "symmetry": "E1g", "kinetic_energy_and_motion": "Mo 100%"}, {"frequency_cm-1": 319, "symmetry": "A1g", "kinetic_energy_and_motion": "Mo 100%"}, {"frequency_cm-1": 488, "symmetry": "E2g", "kinetic_energy_and_motion": "N 93%; stretches Mo–N"}], "optical_modes_by_where_symmetry_allows_them": {"Raman": "A1g + E1g + 2E2g", "infrared": "A2u + E1u", "neither Raman nor infrared": "2B1g + B2u + E2u"}}, "ground_state": {"method": "r²SCAN", "program": "dft", "energy_above_hull_meV_per_atom": 19, "magnetic_order": "none"}, "notes_on_the_results": {"notes": ["In frozen waves, with the same functional and other k-points, the mode nearest to the one at 31i cm⁻¹ lies at 11, so that frequency is doubtful.", "In r²SCAN the crystal has no gap, so any laser would be in resonance.", "The lowest frequency is too near zero to tell whether the crystal would distort, since for such a vibration a real one under 48 cm⁻¹ can't be told from an imaginary one.", "In its harmonic spectrum, by frozen waves, a mode at Γ or on the zone's boundary is too soft, beside the calculation's noise, to be sure of its frequency or that it's real."]}, "run_times": {"this_property": ["r²SCAN DFPT Γ-point phonons with their ground state (6 atoms, 1,445 k-points): 99 s on 16 vCPUs (AMD EPYC)."]}}